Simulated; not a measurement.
{"formula": "Ti4Zn3Al2", "space_group": "C2/m", "property": "relaxed structure and formation energy", "method": {"name": "r²SCAN", "program": "dft", "known_error": "On alloys and other crystals with few anions or none in our tests, it missed measured formation enthalpies by 0.05 eV per atom and volumes by 1.5% on average. Its competing phases and elements may have used any of our builds. Put on one zero, their energies agreed within 0.13 meV per atom in nine of ten, but about one magnetic run in fifty ended in another state."}, "notes": ["A learned potential took the relaxation's first steps, and DFT finished it. No distortion of lower symmetry was looked for, except any that an order of spins or orbitals brings, so the crystal may be unstable against one.", "The hull is built from a list of measured and predicted phases of these elements, in the same method. Most of those were relaxed by a learned potential and then loosely by DFT, which in a few left the potential's cell as it was.", "In our tests the cohesive energies of 22 transition metals missed by 0.4 eV per atom on average, and a compound carries its elements' errors in proportion.", "The states at the Fermi level are averaged over about 0.1 eV.", "A label such as Ti1 counts that element's sites, in the structure's order.", "The formation energy is relative to ω-Ti (lower in r²SCAN than its usual form), hcp Zn and fcc Al.", "Our list of phases has no other structure of this formula, so none was compared.", "r²SCAN can give a metal moments that are too large, or that the real one lacks, and can choose the wrong order."], "caution": "Some of these results are doubtful; see the notes after them.", "structure": {"cell": {"a": 9.247, "b": 3.786, "c": 8.459, "beta": 107.06}, "sites": [["Ti", "4i", 0.0211, 0, 0.6665], ["Ti", "4i", 0.3244, 0, 0.1136], ["Zn", "2a", 0, 0, 0], ["Zn", "4i", 0.3132, 0, 0.4423], ["Al", "4i", 0.3486, 0, 0.7773]], "relaxed_in": "r²SCAN", "before_relaxation": {"source": "a calculated one from the Alexandria database", "space_group": "C2/m", "cell": {"a": 9.008, "b": 3.833, "c": 8.531, "beta": 105.06}, "sites": [["Ti", "4i", 0.0174, 0, 0.6667], ["Ti", "4i", 0.3287, 0, 0.1109], ["Zn", "2a", 0, 0, 0], ["Zn", "4i", 0.318, 0, 0.4429], ["Al", "4i", 0.3454, 0, 0.7799]]}}, "values": {"formation_energy_eV_per_atom": -0.245, "energy_above_hull_meV_per_atom": 110, "cohesive_energy_eV_per_atom": 3.62, "band_gap_eV": 0.0, "states_at_fermi_level_per_eV_per_atom": 0.49, "unenhanced_sommerfeld_coefficient_mJ_per_K2_per_mol_of_atoms": 1.15, "density_g_per_cm3": 5.18, "volume_Å3_per_atom": 15.73, "magnetic_order": "antiferromagnetic", "kind_of_order_is_decided_in_this_method": false, "net_moment_μB_per_formula_unit": 0.0, "dimensions_of_bonding": 3, "is_polar": false, "nearest_neighbours_Å": {"Zn–Zn": 2.56, "Ti–Ti": 2.73, "Zn–Al": 2.75}, "neighbours": {"Ti1": "3 Ti (1 at 2.73 and 2 at 2.74 Å), 6 Zn at 2.76 to 2.96 Å and 3 Al (2 at 2.81 and 1 at 2.90 Å) [cuboctahedron]", "Ti2": "4 Ti (2 at 2.74 and 2 at 2.76 Å), 4 Al (2 at 2.80, 1 at 2.89 and 1 at 2.92 Å) and 4 Zn (1 at 2.81, 2 at 2.84 and 1 at 2.87 Å) [cuboctahedron]", "Zn1": "4 Al at 2.75 Å and 8 Ti (4 at 2.84, 2 at 2.87 and 2 at 2.88 Å) [cuboctahedron]", "Zn2": "3 Zn (2 at 2.56 and 1 at 3.30 Å), 3 Al at 2.76 Å and 6 Ti at 2.76 to 2.96 Å", "Al": "5 Zn (2 at 2.75 and 3 at 2.76 Å) and 7 Ti at 2.80 to 2.92 Å [cuboctahedron]"}, "shortest_distances_of_other_pairs_Å": {"Al–Al": 3.79}, "lowest_mixture_of_other_formulas": [{"formula": "Ti3ZnAl2", "space_group": "P4/mmm", "share_of_atoms": 0.667, "formation_energy_eV_per_atom": -0.388, "structure_is_from": "Alexandria"}, {"formula": "TiZn2", "space_group": "P6_3/mmc", "share_of_atoms": 0.333, "formation_energy_eV_per_atom": -0.29, "structure_is_from": "the Materials Project"}], "energy_above_that_mixture_meV_per_atom": 110}, "notes_on_the_results": {"notes": ["The magnetic order is undecided, since the lowest states are too close to rank with confidence."]}, "run_times": {"relaxation_and_ground_state": ["The learned potential PET-MAD, first guess at the structure, which DFT may not use (9 atoms): 12 s on 4 vCPUs (Intel Xeon).", "r²SCAN single point, 2 runs (9 atoms): 9 s (72 k-points, spin-polarised) and 13 s (240 k-points, light settings) on 4 vCPUs (Intel Xeon).", "r²SCAN single point, 28 runs (spin-polarised): from 7 s (18 atoms, 144 k-points, light settings) to 1.8 min (18 atoms, 480 k-points) on 16 vCPUs, summing to 10 min.", "r²SCAN relaxation, 5 runs (spin-polarised): from 27 s (18 atoms, 160 k-points, 5 steps) to 2.0 min (18 atoms, 150 k-points, 9 steps) on 16 vCPUs, summing to 5.3 min.", "r²SCAN single point, 2 runs (9 atoms, 240 k-points, spin-polarised, light settings): 48 to 76 s each on 16 vCPUs.", "r²SCAN single point with band energies (18 atoms, 480 k-points, bands at 231 k-points, spin-polarised): 1.9 min on 16 vCPUs (Intel Xeon).", "Together these used 5.2 vCPU-hours."]}}